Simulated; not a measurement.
{"formula": "La3Al4Sn2", "space_group": "P-62m", "property": "electric field gradients and quadrupole couplings", "method": {"name": "r²SCAN", "program": "dft", "known_error": "In our tests on 74 crystals, 83 quadrupole couplings of various elements lay typically 10% from the measured ones, and within 25% four times in five, though small ones can be far off."}, "notes": ["The gradients are for atoms at rest. Vzz is the tensor's principal value of largest size. A coupling is the size of eQVzz/h, for the isotope's tabulated quadrupole moment Q (Stone, IAEA, INDC(NDS)-0833, 2021). A site's number counts its element's sites in the structure's order.", "Spin–orbit coupling is left out, which can move the gradients at and beside Sn. In our tests it moved some heavy elements' by next to nothing, and Bi's in Bi₂Se₃ by over half."], "caution": "Some of these results are doubtful; see the notes after them.", "values": {"sites": {"La": {"Vzz_1e21_V_per_m2": 7.65, "asymmetry": 0.37, "isotope": "139La", "quadrupole_coupling_size_MHz": 38.1, "highest_NQR_line_MHz": 8.05}, "Al1": {"Vzz_1e21_V_per_m2": 0.4, "asymmetry": 0.0, "Vzz_axis": "along c", "isotope": "27Al", "quadrupole_coupling_size_MHz": 1.43, "highest_NQR_line_MHz": 0.43}, "Al2": {"Vzz_1e21_V_per_m2": 0.67, "asymmetry": 0.87, "Vzz_axis": "at right angles to c", "isotope": "27Al", "quadrupole_coupling_size_MHz": 2.39, "highest_NQR_line_MHz": 0.645}, "Sn": {"Vzz_1e21_V_per_m2": -17.9, "asymmetry": 0.0}}}, "structure": {"cell": {"a": 7.623, "c": 4.547}, "sites": [["La", "3f", 0.392, 0, 0], ["Al", "1a", 0, 0, 0], ["Al", "3g", 0.776, 0, 0.5], ["Sn", "2d", "1/3", "2/3", 0.5]], "relaxed_in": "r²SCAN", "starting_structure": "a calculated one from the Alexandria database"}, "ground_state": {"method": "r²SCAN", "program": "dft", "energy_above_hull_meV_per_atom": 69, "magnetic_order": "none"}, "notes_on_the_results": {"notes": ["By Löwdin's projections, Al1's p orbital along the axis of Vzz holds 0.69 electrons, and the two across it 0.74 each on average; Al2's p orbital along the axis of Vzz holds 0.66 electrons, and the two across it 0.71 each on average. These counts move charge from anions to cations, so they compare only between sites with like neighbours, and to about 0.03 electron. In our tests an imbalance of under 0.2 electron followed the gradient poorly.", "At La and Sn, a coarser mesh of k-points may change the gradient by up to a quarter, or by 0.04 × 10²¹ V/m² where it is small.", "Where the asymmetry is near 1, Vzz's sign and axis say little.", "The remaining notes are on the crystal's structure and ground state.", "The crystal lies 69 meV per atom above another structure of this formula, one from Alexandria in space group C2/m."]}, "run_times": {"this_property": ["r²SCAN single point with electric field gradients (9 atoms, 2,178 k-points): 11 s on 16 vCPUs (AMD EPYC).", "r²SCAN single point with electric field gradients (9 atoms, 1,134 k-points): 43 s on 4 vCPUs (Intel Xeon).", "r²SCAN single point (9 atoms, 539 k-points): 40 s on 4 vCPUs (Intel Xeon).", "Together these used 8.5 vCPU-minutes."]}}